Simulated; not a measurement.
{"formula": "CeIr2B2", "space_group": "Fddd", "property": "magnetic ground state among collinear orders", "method": {"name": "r²SCAN", "program": "dft", "known_error": "On compounds of Ce, Yb and the actinides in our tests, it told rightly whether a magnet has a net moment or is an antiferromagnet in 29 of 41, and gave moments to 30 of 43 that have no magnetic order."}, "notes": ["The moments are spins alone, and a site's is that within a sphere whose radius is about 0.4 of its atom's shortest bond.", "The values with spin–orbit coupling rest on a further run, with no atom moved and the spins started along c. All the others leave it out. A small change in Ce's spin doesn't show that the coupling matters little.", "The polarisation is averaged over about 0.1 eV.", "r²SCAN leaves the 4f electron of trivalent Ce at the Fermi level, which can make an insulator a metal. A partly filled 4f shell has several states in r²SCAN, and a calculation can end in one that is up to 0.1 eV per atom above the lowest.", "r²SCAN can give a metal moments that are too large, or that the real one lacks, and can choose the wrong order.", "The moment on Ce is the spin alone, without the orbital moment, which opposes the spin and is usually larger."], "caution": "Some of these results are doubtful; see the notes after them.", "structure": {"origin_choice": 2, "cell": {"a": 6.041, "b": 9.397, "c": 10.608}, "sites": [["Ce", "8a", 0.125, 0.125, 0.125], ["Ir", "16g", 0.125, 0.125, 0.4947], ["B", "16f", 0.125, 0.4466, 0.125]], "relaxed_in": "r²SCAN", "starting_structure": "a measured one from the Crystallography Open Database"}, "values": {"magnetic_order": "ferromagnetic", "kind_of_order_is_decided_in_this_method": false, "net_moment_μB_per_formula_unit": 1.12, "magnetisation_T": 0.17, "site_moments_μB": {"Ce": 0.96}, "spin_polarisation_at_fermi_level_percent": 29, "with_spin_orbit": {"sizes_of_spin_moments_μB": {"Ce": 0.92}, "net_spin_moment_μB_per_formula_unit": 1.06}, "without_it_on_the_same_k_points": {"sizes_of_spin_moments_μB": {"Ce": 0.95}, "net_spin_moment_μB_per_formula_unit": 1.1}, "list_of_orders": [{"order": "spins opposed in half of the Ce–Ce pairs at 3.85 Å, none at 5.59 Å and all at 6.10 Å", "energy_meV_per_magnetic_atom": -0.7}, {"order": "parallel spins", "energy_meV_per_magnetic_atom": 0}, {"order": "spins opposed in 3/4 of the Ce–Ce pairs at 3.85 Å, half at 5.59 Å and half at 6.10 Å", "energy_meV_per_magnetic_atom": 2.0}, {"order": "spins opposed in all of the Ce–Ce pairs at 3.85 Å, none at 5.59 Å and none at 6.10 Å", "energy_meV_per_magnetic_atom": 2.3}]}, "measured": ["The measured magnetic order of its Ce atoms is ferromagnetic, down to 0.4 K, by susceptibility and specific heat, on a polycrystal (Prasad et al., arXiv:1207.5061, 2012).", "A real order can be non-collinear, or repeat over a longer distance than any of the few arrangements that are calculated."], "ground_state": {"method": "r²SCAN", "program": "dft", "energy_above_hull_meV_per_atom": 0}, "notes_on_the_results": {"notes": ["By their coarse meshes of k-points, the list's energies can be several meV off.", "The magnetic order is undecided, since the lowest states are too close to rank with confidence. One of them has opposed spins and no net moment, and the values are for another.", "No state is clearly lower than this one, of those found from eight collinear starts. The list's distances and energies, per Ce, are from rougher runs with fewer k-points, on the structure relaxed from parallel spins. With the full k-points, and relaxed only where that promised a gain, the best other state lies 0.2 meV per Ce lower. That is so slight that parallel spins are shown by convention. The list leaves out further states, from +2.8 up."]}}